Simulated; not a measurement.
{"material": "amorphous Si₅₈N₂₉C₈H₅ at 2.353 g/cm³", "nominal_atomic_percent": {"C": 8.0, "H": 5.0, "N": 29.0, "Si": 58.0}, "how_its_cells_were_made": "Learned potentials (NEPs) cooled 6 melts of about 100 atoms (starting temperature 3200 to 3900 K) at 7.1 to 31 K/ps, at the stated density. Of several coolings of each, the amorphous one of lowest energy was annealed by the learned potential PET-MAD. The amorphous ones were 1 from NEP89 and 5 from the NEP fitted to PBEsol. VASP, in r²SCAN+rVV10 without spin, then relaxed each glass's atoms at 0 K. Springs hindered gas molecules from forming while it was hot. The density is an input. So fast a quench leaves far more dangling bonds than a real film has, and the composition may really crystallise or unmix.", "cell": "Number 1 of 6. One cell's values scatter about the glass's.", "atoms_in_the_cell": {"C": 8, "H": 5, "N": 29, "Si": 58}, "structure": {"method": "A learned potential's quench, last relaxed in r²SCAN+rVV10 by our DFT code.", "cubic_cell_side_angstrom": 11.466, "positions_angstrom": {"C": [[8.0, 5.64, 6.37], [11.01, 3.68, 2.9], [5.57, 4.68, 5.45], [11.39, 1.59, 5.5], [8.79, 2.53, 6.76], [6.98, 0.46, 8.35], [2.48, 9.4, 7.66], [9.47, 10.89, 6.71]], "H": [[2.4, 2.15, 10.73], [3.46, 5.69, 3.22], [10.22, 4.4, 10.93], [4.5, 7.31, 5.45], [5.89, 8.39, 3.99]], "N": [[2.06, 0.86, 7.59], [8.65, 3.23, 1.2], [0.22, 10.17, 8.58], [2.32, 0.55, 4.04], [10.12, 4.45, 8.48], [1.86, 3.38, 4.57], [0.48, 10.12, 5.21], [8.3, 4.25, 4.05], [7.65, 8.71, 7.37], [4.4, 2.43, 3.49], [2.78, 5.58, 6.2], [1.14, 3.58, 7.31], [10.03, 7.97, 5.98], [10.68, 4.41, 5.65], [6.62, 3.5, 8.2], [8.83, 2.43, 9.87], [6.32, 1.94, 5.59], [5.27, 6.1, 7.68], [6.53, 0.66, 2.88], [6.65, 10.79, 5.61], [9.22, 10.88, 9.82], [1.85, 2.32, 1.93], [11.15, 0.57, 2.92], [10.9, 1.43, 8.38], [11.32, 2.3, 0.36], [9.59, 9.79, 3.78], [3.77, 2.72, 6.36], [7.48, 0.99, 0.15], [8.74, 0.9, 4.38]], "Si": [[3.28, 10.5, 4.15], [9.62, 1.12, 5.85], [8.71, 9.22, 10.48], [7.48, 9.26, 1.06], [2.66, 2.21, 3.47], [0.1, 3.31, 4.64], [2.16, 8.9, 0.11], [11.3, 4.82, 7.25], [8.94, 5.65, 9.34], [4.36, 9.42, 7.86], [7.38, 3.73, 9.8], [7.18, 7.66, 4.14], [0.1, 2.06, 2.08], [3.74, 1.12, 7.13], [9.51, 11.44, 3.12], [2.3, 6.65, 3.16], [8.05, 0.7, 9.98], [1.83, 6.93, 5.41], [7.55, 7.89, 8.93], [0.79, 7.32, 10.53], [8.88, 8.45, 2.82], [6.45, 4.94, 7.17], [0.5, 5.41, 2.15], [1.8, 5.36, 0.09], [9.96, 7.15, 10.96], [5.09, 0.08, 8.95], [8.99, 4.17, 5.72], [3.18, 8.82, 2.31], [5.21, 7.4, 8.88], [7.66, 0.01, 1.63], [0.92, 8.54, 8.42], [7.06, 2.06, 7.23], [10.27, 9.63, 5.43], [2.03, 9.33, 5.77], [4.44, 6.0, 6.14], [9.84, 3.06, 11.38], [0.7, 1.84, 7.22], [5.01, 2.95, 5.12], [2.2, 11.11, 10.91], [4.5, 11.23, 11.36], [9.73, 2.73, 8.36], [0.65, 0.26, 4.42], [1.58, 2.89, 0.26], [4.89, 10.67, 5.87], [10.32, 11.14, 8.42], [9.24, 4.25, 2.57], [7.66, 10.48, 7.03], [5.28, 1.64, 2.12], [3.88, 7.32, 10.93], [9.9, 6.51, 1.82], [7.08, 5.41, 4.64], [7.04, 2.68, 0.61], [7.04, 0.7, 4.56], [1.85, 10.9, 8.61], [11.41, 7.15, 6.75], [5.08, 8.96, 0.8], [8.31, 7.54, 6.18], [2.43, 3.85, 6.16]]}}, "density": {"method": "It's an input.", "g_per_cm3": 2.35}, "pressure": {"method": "The static pressure at that density, in r²SCAN+rVV10 by our DFT code.", "known_error": "It was within 1.5 GPa of VASP's in 19 films. It depends on the quench, and isn't a prediction of a deposited film's stress.", "gpa": -6.3}, "thermal_conductivity": {"method": "Calculated by the harmonic theory of Allen and Feldman, in r²SCAN+rVV10 without spin, by our plane-wave PAW DFT code. That relaxed the cell's atoms again at its volume, to 0.003 eV/Å, and found its force constants by perturbation theory, at 500 eV and the k-point (¼, ¼, ¼). They were interpolated to 4×4×4 wavevectors, with the long-ranged forces of the Born charges. A mode's diffusivity sums its couplings to the others by the heat flux, and we gave that sum's delta function a Gaussian's standard deviation of 1.5 meV, which is four spacings of the lower half of the modes. The modes have Bose–Einstein statistics, and the structure is frozen at every temperature. Anharmonicity, the long free paths of sound waves, any electrons' heat and a film's interfaces are left out.", "known_error": "It failed its check, and can read far too low. For 17 films of silicon nitride, silicon and carbon at room temperature, it gave a median 0.7 of the measured value, and 0.4 to 1.0 for eight in ten. It told them apart no better than one constant does. Hydrogenated silicon came out at a third of the measured value, and a bulk diamond-like carbon at under a tenth. Three carbon films read 0.8 to 1.5 at room temperature, and 0.4 to 0.9 at 100 K.", "cautions": ["Some of these results are doubtful; see the notes after them."], "at_300_k_w_per_m_k": 0.827, "along_x_y_and_z_at_300_k_w_per_m_k": [0.913, 0.815, 0.753], "by_temperature_w_per_m_k": {"100 K": 0.376, "150 K": 0.557, "200 K": 0.681, "250 K": 0.767, "300 K": 0.827, "400 K": 0.903, "500 K": 0.946, "600 K": 0.972}, "notes_on_the_results": {"cautions": ["In this cell, halving or doubling the Gaussian changes the value at 100 K by 15%."]}}, "dielectric_response": {"method": "Perturbation theory in r²SCAN+rVV10 by our DFT code, on a shifted 2×2×2 mesh, with the ions' part from the harmonic modes at Γ. One soft mode can dominate that part in a cell.", "known_error": "These weren't checked against measurements, and defect levels in a quenched cell's gap can inflate them. In 16 cells the electronic constant was a median 7% above that of a method in VASP, and the static one 11%.", "electronic_dielectric_constant": 7.99, "static_dielectric_constant": 11.5, "mean_born_charges_e": {"C": -2.67, "H": -0.56, "N": -2.99, "Si": 1.91}}, "run_times": ["r²SCAN+rVV10 relaxation, perturbation theory with a field and Allen–Feldman sums in our DFT code (100 atoms): 786 s on 16 vCPUs (AMD EPYC)."]}